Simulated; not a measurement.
{"formula": "Y3VCo8", "space_group": "R3m", "property": "orbital make-up of the electronic states", "method": {"name": "r²SCAN, with Löwdin's projections of the states", "program": "our DFT code", "known_error": "In our tests on 61 crystals, our DFT code and VASP agreed within 0.05 eV on a centre and 1 point on a share nine times in ten, but another choice of orbitals often changes a share by 10 to 60% of itself, and typically moves a centre by 0.1 eV, or by 0.3 for an early metal's d and 0.7 for a metal's p."}, "notes": ["Our DFT code projects the states on free atoms' orbitals, made orthogonal by Löwdin's method, and our own script averages over energy, so counts and shares are approximate.", "A shell's centre is the mean energy of the middle 80% of its filled states, over all its element's atoms, and its marks are the means around their 10% and 90% points. Its count includes its share of the bonds, so a formally empty shell has one too.", "Energies are from the Fermi level, and states are counted down to −12 eV, or −17 for Y 4d and V 3d. A shell may have gaps between its marks, so its centre is a mean and needn't be a level. Weight in a distant band can pull a mark far out, and the centre too.", "Densities of states are of both spins, and are converged to about 5%, except beside narrow peaks and in dips. Those at the Fermi level are averaged over about 0.1 eV, so beside a steep edge they take in its tail.", "The rest of the states lies in shells that aren't named, such as most elements' outer s, or in no orbital, as between the atoms. Most metals' empty p shells aren't projected on, so their neighbours' counts and shares take in part of that weight.", "The d shell of Y is wide enough to take in part of the neighbours' states, so its weight in the filled states and at the Fermi level can be too high.", "The remaining notes are on the crystal's structure and ground state.", "r²SCAN puts the magnetic metals Cr, Fe and Co too low in energy beside many of their compounds, so one that has been made can seem unstable, most of all where that element is among its competing phases.", "r²SCAN can give a metal moments that are too large, or that the real one lacks, and can choose the wrong order."], "values": {"filled_shells": {"Y 4d": {"electrons_per_atom": 2.4, "centre_eV": -2.41, "lower_mark_eV": -4.7, "upper_mark_eV": -0.5}, "V 3d": {"electrons_per_atom": 3.9, "centre_eV": -2.3, "lower_mark_eV": -3.9, "upper_mark_eV": -0.4}, "Co 3d": {"electrons_per_atom": 7.8, "centre_eV": -2.56, "lower_mark_eV": -4.2, "upper_mark_eV": -0.9}}, "states_at_the_fermi_level_per_eV_per_atom": 0.91, "mean_states_per_eV_per_atom_in_ranges_from_the_fermi_level": {"−1.5 to 0 eV": 0.97, "−0.3 to 0 eV": 0.79, "0 to 0.3 eV": 1.07, "0 to 1.5 eV": 1.12}, "shares_at_the_fermi_level_percent": {"Co 3d": 58, "Y 4d": 15, "V 3d": 15, "the rest": 13}, "states_at_the_fermi_level_per_eV_per_atom_of_its_element": {"Y 4d": 0.55, "V 3d": 1.59, "Co 3d": 0.79}}, "structure": {"cell": {"a": 5.123, "c": 23.7}, "sites": [["Y", "3a", 0, 0, 0], ["Y", "3a", 0, 0, 0.1416], ["Y", "3a", 0, 0, 0.2838], ["V", "3a", 0, 0, 0.469], ["Co", "3a", 0, 0, 0.6376], ["Co", "3a", 0, 0, 0.8119], ["Co", "9b", 0.1652, 0.8348, 0.5557], ["Co", "9b", 0.1747, 0.8253, 0.3924]], "relaxed_in": "r²SCAN", "starting_structure": "a calculated one from the Materials Project"}, "ground_state": {"method": "r²SCAN", "program": "our DFT code", "energy_above_hull_meV_per_atom": 85, "magnetic_order": "ferrimagnetic"}, "notes_on_the_results": {"notes": ["Within 1.5 eV of the Fermi level the density of states, per eV and atom and averaged over about 0.1 eV, is highest (1.46) at −1.45 eV. Within 1.5 eV of the Fermi level it is lowest (0.74) at the upper end of that range."]}, "run_times": {"this_property": ["Our DFT code, r²SCAN single point with density of states (12 atoms, 8×8×8 k-mesh, 15×15×15 k-mesh for the density of states, spin-polarised): 2.5 min on 16 vCPUs (AMD EPYC)."]}}